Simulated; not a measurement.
{"step": "CH2CHCCH* → CHCHCCH* + H*", "face": "θ-CuAl₂(001)", "about": "Part of a network of reactions for the thermal atomic layer deposition of CuAl2 on itself. The slab was cut from the crystal at rev-vdW-DF2's lattice (a = 6.044, c = 4.870 Å), and is 7.1 Å thick, with its lowest 55% of atoms held and Al outermost. In rev-vdW-DF2 it had the lowest surface energy of 29 endings of 9 low-index faces that aren't polar, each in its smallest cell, at chemical potentials midway between those of the film's equilibria with its two neighbouring solids. In rev-vdW-DF2's tests of this slab with Cl, CO and an adatom, a finer k-mesh than the energies' moved an energy of adsorption by up to 0.07 eV (5.8%), a wider cell (where the site was the same) by 0.02 eV (1.8%), and more held layers by 0.10 eV (8.0%), where the percentages are of those energies' mean size. The film is taken to be this form of the crystal, though it may grow in another, or be amorphous.", "method": "Plane-wave PAW DFT in our DFT code. rev-vdW-DF2 made the structures and vibrations, from starts that learned potentials proposed, and r²SCAN+rVV10, optB88-vdW and RPBE are single points on those structures. optB88-vdW is close kin to rev-vdW-DF2, so their agreement shows little, and RPBE has no dispersion, so it binds large fragments too weakly. A star marks what is adsorbed. Each fragment is alone in its cell on a clean face, where a film that grows is crowded and rough. Energies are electronic, with no zero-point energy unless they say so. The slab is Al64Cu24, with its lowest 48 atoms held, in a cell of 1.46 nm² by 25 Å, with a dipole correction. Its k-mesh is 3×3 for structures and 3×3 for energies, which are extrapolated from a Gaussian smearing of 0.2 eV. Each energy had a search for lower electronic states. rev-vdW-DF2's also tested for a magnet, and the other methods have spin only where it found one. Wavenumbers are with the slab held still, so by the reduced mass the stretch of a bond to one of its atoms is too low, by up to about half where that atom is much the lighter. Reactants and products are each at their lowest found, and apart, from runs that aren't among those timed here. Free molecules and solids were relaxed in rev-vdW-DF2 too, in cells and meshes of their own, and each method has one cutoff for them and the slab. Atoms count as bonded within 1.22 times the sum of their covalent radii plus 0.1 Å, and hollows of different stacking aren't told apart.", "search": "The learned potential PET-MAD began 18 scans and 40 guesses with the bonds half made, and refined the lowest, which it also tried at 24 other places. Another learned potential climbed from 32 copies of the lowest tops. DFT tried 3 of the lowest paths, and a lower one may exist. Moves between sites and conformers are taken to be faster than the step. One calculator jumped between all these structures, which is the likely cause of any warning on its trajectory's energy.", "known_errors": ["Against 15 barriers of small molecules on Ru, Rh, Ir and NiAl, derived from measurements (three are those of functionals that match molecular beams, one of them RPBE), the mean absolute error was 0.41 eV (46% of the mean size) in rev-vdW-DF2, 0.50 (55%) in r²SCAN+rVV10, 0.35 (39%) in optB88-vdW and 0.16 (18%) in RPBE. On average rev-vdW-DF2 put the 7 from the gas 0.56 eV (77%) too low, the 5 splittings on the surface 0.29 eV (31%) too low and the 3 recombinations 0.28 eV (22%) too high. In rev-vdW-DF2, 29 differences between them of over 0.2 eV (0.87 on average) were 58% off, and 86% had the right sign. So rev-vdW-DF2 missed our pass mark (0.2 eV and 25%, with differences under 50% off and 85% right in sign). RPBE met it. Trends between faces are barely tested. No measured case had a halogen, a precursor or a large ligand, or was on Mo or a silicide.", "A random 162 steps were searched again on PET-MAD alone, about three times as hard and from another seed. In rev-vdW-DF2 its top was over 0.1 eV lower (about 14% of a typical barrier) in 24, and that much higher in 11. Only 10 of the lower ones were converged saddles that lead to the products, and those were at most 0.5 eV lower.", "As a test of the program alone, VASP made r²SCAN+rVV10 single points on the same structures for 1099 steps of smaller fragments without spin. Its barriers differed from our DFT code's by a mean 0.004 eV (0.6% of their mean size), and by at most 0.03."], "outcome": "The top is a saddle that was converged on DFT's forces, with a negative curvature along its mode. DFT relaxations from its two sides gave the structures before and after it. Those could stop at 0.05 eV/Å, so either may be a shelf and no true minimum.", "top_above_the_reactants_eV": {"rev-vdW-DF2": 0.94, "r²SCAN+rVV10": 0.96, "optB88-vdW": 0.94, "RPBE": 0.97, "range": "0.03 eV, 3% of their mean size (0.02 eV without RPBE)"}, "top_above_the_free_molecule_eV": {"rev-vdW-DF2": -1.71, "r²SCAN+rVV10": -1.84, "optB88-vdW": -1.77, "RPBE": -0.83, "range": "1.01 eV, 66% of their mean size (0.13 eV without RPBE)", "signs": "agree"}, "reaction_energy_eV": {"rev-vdW-DF2": 0.48, "r²SCAN+rVV10": 0.49, "optB88-vdW": 0.41, "RPBE": 0.45, "range": "0.08 eV, 17% of their mean size (0.08 eV without RPBE)", "signs": "agree"}, "rates": {"about": "By transition-state theory, at kT/h over the highest in free energy of the top and the two sides, with no tunnelling, diffusion or count of equivalent paths. Where two fragments meet, a constant is per site, and is to be multiplied by both coverages. The adsorbate's atoms vibrate harmonically on a rigid slab, with imaginary modes and those under 50 cm⁻¹ raised to that, which understates the entropy of what is loosely bound.", "°C": [200, 300, 400], "forward": {"rev-vdW-DF2_zero_point_change_to_the_top_eV": -0.16, "rev-vdW-DF2_prefactor_over_the_top_at_300_°C_per_s": "6.0e+12", "log10_rate_constant_per_s": {"rev-vdW-DF2": [4.4, 5.9, 7.0], "r²SCAN+rVV10": [4.2, 5.8, 6.9], "optB88-vdW": [4.5, 6.0, 7.0], "RPBE": [4.1, 5.7, 6.8], "range": [0.4, 0.3, 0.2], "range_without_RPBE": [0.3, 0.2, 0.1]}}, "backward": {"rev-vdW-DF2_zero_point_change_to_the_top_eV": -0.04, "rev-vdW-DF2_prefactor_over_the_top_at_300_°C_per_s": "2.1e+12", "log10_rate_constant_per_s": {"rev-vdW-DF2": [7.8, 8.6, 9.1], "r²SCAN+rVV10": [7.7, 8.5, 9.1], "optB88-vdW": [7.1, 8.0, 8.7], "RPBE": [7.2, 8.1, 8.7], "range": [0.7, 0.6, 0.4], "range_without_RPBE": [0.7, 0.6, 0.4]}}, "from_the_gas": {"about": "Of an ideal gas that is trapped at every collision, and then either leaves or takes this step, on 15 sites a nm².", "collisions_per_site_and_s_at_10_Pa": [11000.0, 10000.0, 9400.0], "log10_chance_per_collision": {"rev-vdW-DF2": [0.0, 0.0, 0.0], "r²SCAN+rVV10": [0.0, 0.0, 0.0], "optB88-vdW": [0.0, 0.0, 0.0], "RPBE": [0.0, 0.0, 0.0], "range": [0.0, 0.0, 0.0], "range_without_RPBE": [0.0, 0.0, 0.0]}}}, "in_rev-vdW-DF2": {"apart": {"CH2CHCCH*": "C to 2 Al; C to 1 Al (×2)", "CHCHCCH*": "C to 2 Al (×2); C to 1 Al", "H*": "H to 1 Al"}, "along_the_path": {"before": {"eV_against_the_top_on_the_structures_mesh": -0.95, "parting_C6–H8_Å": 1.1, "bonded": "C to 2 Al; C to 1 Al (×2)"}, "top": {"eV_against_the_top_on_the_structures_mesh": 0.0, "parting_C6–H8_Å": 1.73, "bonded": "C to 2 Al (×2); C to 1 Al; H to 1 Al"}, "after": {"eV_against_the_top_on_the_structures_mesh": -0.24, "parting_C6–H8_Å": 2.9, "bonded": "C to 2 Al (×2); C to 1 Al; H to 1 Al"}}, "at_the_top": {"bonds_to_the_slab_Å": {"C1–Al(s)": [2.02, 2.09], "C3–Al(s)": [2.0, 2.45], "C6–Al(s)": [2.04], "H8–Al(s)": [1.74]}, "own_bonds_Å": {"C1–H2": 1.11, "C1–C3": 1.44, "C3–C4": 1.42, "C4–H5": 1.1, "C4–C6": 1.4, "C6–H7": 1.1}, "bader_charge_e": -3.0, "bader_charges_e": {"C1": -1.19, "H2": 0.01, "C3": -0.69, "C4": -0.03, "H5": 0.01, "C6": -0.62, "H7": 0.02, "H8": -0.51}, "work_function_eV": {"clean": 4.06, "with_it": 4.1}, "largest_move_of_a_slab_atom_Å": 0.67, "wavenumbers_cm-1": "689i 158 214 285 357 382 412 451 555 604 647 728 766 858 987 1083 1128 1148 1251 1290 1415 2903 2940 2992", "structure_Å": "C1 0.00 0.00 1.49; H2 0.64 0.37 2.32; C3 -0.57 -1.32 1.59; C4 -0.31 -2.30 2.58; H5 0.12 -1.96 3.54; C6 -0.38 -3.67 2.32; H7 -0.22 -4.33 3.18; H8 1.18 -4.05 1.68; Al(s) 1.19 -0.78 -0.04; Al(s) -0.87 1.28 0.20; Al(s) -1.80 -1.83 0.11; Al(s) -0.77 -4.55 0.52; Al(s) 2.17 -3.92 0.26"}}, "notes": ["No barrier was sought between the gas and its adsorbed state."], "run_times": ["a search for a fragment's poses with the learned potential PET-MAD (96 atoms): 556 s on 16 vCPUs (AMD EPYC).", "a search for a step's saddles with the learned potential PET-MAD (96 atoms): 539 s on 16 vCPUs (AMD EPYC).", "rev-vdW-DF2 search for a saddle and its ends in our DFT code, with the learned potential PET-MAD choosing the steps (96 atoms): 1,614 s on 16 vCPUs (AMD EPYC).", "rev-vdW-DF2 relaxation of a slab in our DFT code (88 atoms): 45 s on 16 vCPUs (AMD EPYC).", "rev-vdW-DF2 single point on a slab in our DFT code, with a search for lower electronic states, 3 runs (88 to 96 atoms): 29 to 243 s each on 16 vCPUs (AMD EPYC).", "r²SCAN+rVV10 single point on a slab in our DFT code, with a search for lower electronic states, 2 runs (88 to 96 atoms): 112 to 121 s each on 16 vCPUs (AMD EPYC).", "optB88-vdW single point on a slab in our DFT code, with a search for lower electronic states, 2 runs (88 to 96 atoms): 32 to 46 s each on 16 vCPUs (AMD EPYC).", "RPBE single point on a slab in our DFT code, with a search for lower electronic states, 2 runs (88 to 96 atoms): 34 to 44 s each on 16 vCPUs (AMD EPYC).", "searches for saddles and their ends with a learned potential, and not DFT (96 atoms): 19 s on one shared H100.", "rev-vdW-DF2 force constants of an adsorbate by finite differences in our DFT code, 2 runs (96 atoms): 590 to 690 s each on 16 vCPUs (AMD EPYC)."]}